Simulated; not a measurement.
{"kind": "the pinning of a ferroelectric domain wall by a point defect", "material": "PbTiO₃", "phase": "the tetragonal perovskite (P4mm), whose non-polar parent is cubic", "condition": "on its own relaxed lattice", "wall": "head-to-tail 90° wall on (101)", "defect": "In in place of Ti, with a charge of −1", "site": "at (0.5, 0.5, 0.5) of the non-polar parent's cell", "method": "Plane-wave PAW DFT at 0 K, with no applied field and no zero-point energy, in our DFT code, whose builds are named with the runs below. The main method is r²SCAN+rVV10, on whose forces the structures were relaxed. The periodic cell has 260 sites and two walls, and is 37 Å long. Its vectors are held at the clean cell's for each place. The defect repeats every 9.6 Å along the wall, one to 89 Å², and every energy is for that area. A uniform background balances its charge, with no correction. Its images make a charged sheet, whose field can attract a wall that is more polarisable than a domain. One wall was put at 7 places, 1.4 Å apart. At each, the defect began on its own site, wherever the switching had carried that, and its diffusion wasn't searched. Deep in a domain the defect lies 10.0 Å or more from either wall. Each time DFT relaxed it, the learned potential PET-MAD then relaxed 11 shaken copies, and DFT tried the lowest other forms that it found, and those from the wall's other places, if any. These walls slide easily, so each was held in place by one weighted sum of the polar shifts about it, with steps that PET-MAD proposed, and the barriers are read from those seven energies, which makes them lower bounds. At the lowest place the wall was then let go. The values in r²SCAN, PBEsol, LDA and HSE06 are single points on the main method's structures, which tend to agree better than separate relaxations would. In one test such points' barriers in the LDA and HSE06 changed by 15 mJ/m² with the cell's length, which is more than this wall's whole barrier, so those aren't given. Our DFT code's energies are on a shifted 2×2×1 k-mesh, at a cutoff of 540 eV (510 in HSE06). Its search for lower electronic states was on for each of those points, which were closed shells, without spin.", "numerical_checks": "For 55 cases in AlN, GaN and ZnO, a cell of 1.5 or 2 times the area, with longer columns, changed 54 bindings by 0.012 eV on average (7% of their mean size, and 0.15 eV at most, though some under 0.04 eV rose by half or more), and one by 0.22 eV, or 46% (GaN's N vacancy with a charge of +3, which took another form in the wider cell). But the barrier through the defect, less the clean wall's, fell in 46 of the 47 that have one, on average by about 100% of its mean size, and in nine enough to change its sign. For three defects in PbTiO₃, at 2.25 times the area, those two changes were 27% and 87%. For six at HfO₂'s Pbca wall, at twice the area, they were 7% and 104%, and for a charged vacancy the second changed sign. At another of HfO₂'s (010) walls three bindings fell by 8 to 38%, most for a charged vacancy that had held the wall partway through a step. So barriers, and such bindings, hold only for the cell that is named. Other walls of fluorites, and the niobates, hadn't been compared so. In 16 cases VASP's bindings on the same structures differed by 4% on average. Three times as many shaken copies changed none of 15 defects in AlN, HfO₂ and PbTiO₃ by over 1 meV, but shakes can miss a lower form altogether. Only fluorites can have had such starts, and the method says if they did. ", "series": ["The head-to-tail 90° wall on (101), in PbTiO₃, on its own relaxed lattice, with a defect at (0.5, 0.5, 0.5) of the non-polar parent's cell, in a supercell of 260 sites, changing the defect"], "lab_check": "No measured barrier or binding energy was found, nor any directly measured wall energy, so those are unchecked. The check on walls' widths was missed. In the main method PbTiO₃'s 90° wall has a width 2ξ of 3.5 Å, against 10 to 15 Å imaged at room temperature (65 to 77% less), and its energy of 70 mJ/m² is 40% above an estimate from those images (both as quoted in arXiv:cond-mat/0109257). Its 180° wall on SrTiO₃'s lattice goes from −90% to +90% in 1.4 cells, against 2 to 3 (arXiv:2209.01912). BaTiO₃'s 90° wall couldn't be compared, since its unstrained tetragonal phase is unstable at 0 K. PbTiO₃'s c/a is 1.086 in the main method and 1.167 in plain r²SCAN, against 1.064 at room temperature (2 and 10% more; doi:10.1107/S2052520616005114). Fe paired with an oxygen vacancy pins walls more than Nb does, as the hardening of PZT suggests (PMC5458888).", "doubts": ["Some of these results are doubtful; see the notes after them."], "frame": "The wall lies in the xy plane, with the domain A above it and B below, and a step moves it upwards, so that B grows. From the non-polar parent, A's cations are shifted against its anions towards +x, and B's towards −x, and at a 90° wall both towards +z as well. A row is a line of atoms along x.", "meanings": "The binding energy is how far the lowest of the wall's places lies below the defect deep in the domain that it prefers. It's about zero or negative for a defect that repels the wall. The highest climb is the largest rise from any place to a later one as the wall passes, where steps beyond those calculated are taken to have the clean barrier.", "binding_energy_eV": {"r²SCAN+rVV10": 0.128, "r²SCAN": 0.131, "PBEsol": 0.103, "LDA": 0.105, "HSE06": 0.136}, "energy_deep_in_B_less_that_deep_in_A_eV": {"r²SCAN+rVV10": 0.0, "r²SCAN": 0.0, "PBEsol": 0.0, "LDA": -0.002, "HSE06": -0.002}, "clean_wall's_barrier_eV": {"r²SCAN+rVV10": 0.043, "r²SCAN": 0.047, "PBEsol": 0.047}, "highest_climb_to_pass_the_defect_upwards_and_downwards_eV": {"r²SCAN+rVV10": [0.171, 0.171], "r²SCAN": [0.178, 0.178], "PBEsol": [0.15, 0.15]}, "as_the_wall_passes": {"states": ["defect deep in A", "wall 4.3 Å below the defect", "wall 2.9 Å below the defect", "wall 1.5 Å below the defect", "wall 0.1 Å below the defect", "wall 1.1 Å above the defect", "wall 2.7 Å above the defect", "wall 4.2 Å above the defect", "defect deep in B"], "energies_eV": {"r²SCAN+rVV10": [0.0, -0.049, -0.047, -0.114, -0.092, -0.128, -0.042, -0.009, 0.0], "r²SCAN": [0.0, -0.046, -0.042, -0.112, -0.093, -0.131, -0.009, 0.0], "PBEsol": [0.0, -0.032, -0.021, -0.085, -0.059, -0.103, -0.017, 0.0], "LDA": [0.0, -0.007, -0.063, -0.107, -0.002, -0.002], "HSE06": [0.0, -0.019, -0.087, -0.138, -0.015, -0.002]}}, "in_r²SCAN+rVV10": {"clean_wall_energy_mJ_per_m2": 69, "single_domain": {"lattice_Å": {"a": 3.875, "c": 4.21}, "change_of_polarisation_as_the_wall_passes_by_Berry_phases_µC_per_cm2": 142.2}, "deep_in_A": {"In in place of Ti": {"distances_to_the_nearest_counter_ions_Å": [2.06, 2.1, 2.1, 2.1, 2.11, 2.47], "Bader_charge": 1.98}, "furthest_move_of_a_host_atom": "O, by 0.32 Å"}, "deep_in_B": {"In in place of Ti": {"distances_to_the_nearest_counter_ions_Å": [2.06, 2.1, 2.1, 2.1, 2.11, 2.47], "Bader_charge": 1.98}, "furthest_move_of_a_host_atom": "O, by 0.32 Å"}, "at_the_lowest_of_the_wall's_places": {"In in place of Ti": {"distances_to_the_nearest_counter_ions_Å": [2.08, 2.09, 2.09, 2.1, 2.14, 2.32], "Bader_charge": 2.0}, "furthest_move_of_a_host_atom": "O, by 0.25 Å"}}, "from_the_last_filled_level_to_the_first_empty_one_on_the_k-mesh_deep_in_A_deep_in_B_and_at_the_lowest_place_eV": {"r²SCAN+rVV10": [2.33, 2.33, 2.35], "HSE06": [3.21, 3.22, 3.25], "with_the_walls_and_no_defect": {"r²SCAN+rVV10": 2.36, "HSE06": 3.27}}, "structure_in_r²SCAN+rVV10": {"about": "The atoms within 3.9 Å of the defect at the lowest of the wall's places, in Å from it.", "atoms": ["In 0.000 0.000 0.000", "O -1.581 0.000 1.348", "O 0.175 2.067 -0.269", "O 0.175 -2.067 -0.269", "O 1.644 0.000 1.305", "O -1.243 0.000 -1.740", "O 1.652 0.000 -1.631", "Pb 2.714 1.948 0.186", "Pb 2.714 -1.948 0.186", "Pb -0.039 -1.976 -2.705", "Pb -0.039 1.976 -2.705", "Pb -3.015 1.908 0.198", "Pb -3.015 -1.908 0.198", "Pb 0.316 1.946 3.042", "Pb 0.316 -1.946 3.042", "Ti -0.042 3.898 0.088", "Ti -0.042 -3.898 0.088"]}, "notes_on_the_results": {"doubts": ["The potential steps by 0.14 V at the wall, and the periodic cell distorts that, which can move this charged defect's energies by about 0.07 eV."]}, "run_times": ["r²SCAN+rVV10 relaxation of the unit cell in our DFT code, with starts or steps proposed by the learned potential PET-MAD, and its Berry phases (5 atoms): 31 s on 8 vCPUs (AMD EPYC).", "r²SCAN+rVV10 relaxations and elastic bands of a clean wall in our DFT code, with starts or steps proposed by the learned potential PET-MAD (65 atoms): 1,743 s on 8 vCPUs (AMD EPYC).", "r²SCAN+rVV10 single points in our DFT code, with a search for lower electronic states (65 atoms): 338 s on 8 vCPUs (AMD EPYC).", "r²SCAN+rVV10 relaxations of the clean wall in the defect's cell, in our DFT code, with starts or steps proposed by the learned potential PET-MAD (260 atoms): 1,475 s on 32 vCPUs (AMD EPYC).", "r²SCAN+rVV10 relaxations of the defect with the wall at one place, in our DFT code, with starts or steps proposed by the learned potential PET-MAD, 10 runs (260 atoms): 451 to 4,779 s each on 16 vCPUs (AMD EPYC, Intel Xeon).", "r²SCAN+rVV10 relaxations in our DFT code, where the defect's forms at the wall's places differed, from each other's: 24 s on 16 vCPUs (AMD EPYC).", "r²SCAN+rVV10 single points in our DFT code, with a search for lower electronic states, 2 runs (260 atoms): 1,454 to 3,882 s each on 16 vCPUs (AMD EPYC, Intel Xeon).", "r²SCAN single points in our DFT code, with a search for lower electronic states, 2 runs (260 atoms): 1,357 to 3,879 s each on 16 vCPUs (AMD EPYC).", "PBEsol single points in our DFT code, with a search for lower electronic states, 2 runs (260 atoms): 357 to 830 s each on 16 vCPUs (AMD EPYC).", "LDA single points in our DFT code, with a search for lower electronic states, 2 runs (260 atoms): 306 to 692 s each on 16 vCPUs (AMD EPYC).", "HSE06 single points in our DFT code, with a search for lower electronic states (260 atoms): 188 s on one H200.", "HSE06 single points in our DFT code, with a search for lower electronic states (260 atoms): 349 s on one H100."]}